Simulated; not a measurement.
{"title": "Electromigration: the electrons' wind on Si as it jumps into a vacancy of Ti5Si3", "method": "Plane-wave PAW DFT, at 570 eV with a Fermi–Dirac smearing of 0.1 eV and no spin–orbit coupling, in a cell of 144 sites at the cold lattice. r²SCAN relaxed this named jump's ends, from shaken starts, and its path, by a nudged elastic band of five images that also tried three routes to the side, and searched its start and top for lower electronic states. Other routes through the crystal weren't searched here. On a spline through that band, and with no further relaxation, 11 images (half of them by symmetry) gave self-consistent Hamiltonians on 4×4×4 k-points, which the program projected on s, p and d orbitals on 2×2×2. The highest energy is that of a parabola through the top three. The wind is from our own script, and not from that program. It sets each Hamiltonian into the infinite crystal, solves for the scattered waves at the Fermi level (broadened by 0.06 eV) to all orders, fills them as a current would with one relaxation time for all, in both spins, and sums their work on the atom and its yielding neighbours. Between images it interpolates the Hamiltonians by a cubic, and takes more points of that wherever the force peaks. PBEsol and RPBE take the same path, scaled to each one's own volume of the crystal, and start from the same spin state. This is a jump in the bulk, whereas atoms in a thin line mostly move along its boundaries and faces.", "our tests": "From cells of 64 sites to ones of 108 or 125, r²SCAN's K changed by 1 to 11% for the own atoms of Al, Cu and Mo, by 9 µΩ·cm (over half of a value near zero) for Rh's, and by 40% for Ni in NiAl. From about 100 sites to twice as many, it changed by 7% for that jump and by 4% for one of Al in CuAl2. Twice as many images changed it by 2% or less for Mn in Cu and Nb in Al3Nb, by 3 and 12 µΩ·cm (17% and nearly all, of values near zero) for Ir in IrAl and Rh in RhSi, and by 6 to 48% for Co in Cu, Rh, Ir, W and Co2Si, whose electronic state seems to switch on the way. A band of 11 images changed it by at most 5% in five crooked jumps, and twice the broadening raised Mo's by 11%. On unrelaxed jumps in PBEsol, a rough second route through the program's own linear response gave the force at the top within about 15% in Cu and Al and 35% in Mo. The single relaxation time is untested, and matters most where electrons and holes nearly cancel.", "lab check": "This method missed its lab check. Against 14 firmly measured effective charges times resistivities, nearly all in noble or simple metals, the main method had the wrong sign in 1 (sodium, whose cold cell distorted), and erred by a factor of 1.7 on average, with a wrong sign counted as tenfold. Against 14 less certain ones it had the wrong sign in 4, and the factor was 3.3. In transition metals its sign was wrong in 3 of 4. Most measurements include the direct force, and laboratories differ severalfold. We found none for Ru, Mo, Rh, Ir, W or a compound.", "host": {"formula": "Ti5Si3", "structure": "Mn5Si3 type", "space group": "P6_3/mcm (193)", "a, b and c in r²SCAN, Å": [7.444, 7.444, 5.115]}, "jump": {"sites": "from the Si site to another", "length, Å": 3.02, "in units of a, b and c": [-0.22, 0.0, 0.5], "its path, in r²SCAN": "With its copies this jump leads only along chains. By itself it then carries matter only that way, so K along the jump needn't be that of the drift."}, "result": {"about": "K is the current's work over the whole jump, divided by the jump's length, the charge e and the current density. It's negative where the atom is pushed along the electrons' flow, towards the anode, and K over the metal's resistivity is the wind's part of this jump's effective charge Z*. The field's direct force isn't in it. An element's measured Z* combines all the jumps that carry it through the crystal, and a solute's also has the flow of vacancies around it.", "the wind's coefficient K, in µΩ·cm, for a current along the jump": {"r²SCAN": -197, "PBEsol": -364, "RPBE": -385}, "K with the Fermi level 0.05 eV lower and higher, in r²SCAN": [-127, -219], "direction": "As calculated, with the current along the jump, the wind pushes it along the electrons' flow in each method, and their range is 60% of their mean. K's real sign may be the opposite, since this method often had the wrong sign against the few, uncertain measurements in transition metals. This record's doubts may reach the sign too.", "K for other currents, over the jump's length in their direction, in r²SCAN": {"along c": -365, "across c": 228}, "the size of its mean force at 10 MA/cm², in r²SCAN, eV/µm": 0.2, "the highest energy over the start, with no current, eV": {"r²SCAN": 2.31, "PBEsol": 2.19, "RPBE": 2.1}, "rates": {"about": "The common logarithm of (kT/h) exp(−E/kT), per second, for this jump once the vacancy is there, with the highest energy as E. The prefactor is assumed, so it may be a power of ten or two off. In our tests, larger cells changed such barriers by up to 7%, or by up to about 2.5 powers of ten at 105 °C.", "105 °C": {"r²SCAN": -17.9, "PBEsol": -16.3, "RPBE": -15.1}, "400 °C": {"r²SCAN": -4.1, "PBEsol": -3.2, "RPBE": -2.6}}}, "along the path, in r²SCAN": {"the atom's progress along the jump at each image, Å": [-0.03, 0.19, 0.46, 0.79, 1.15, 1.51, 1.88, 2.24, 2.57, 2.84, 3.05], "energy at each image, eV": [0.0, 0.19, 0.69, 1.4, 2.05, 2.31, 2.05, 1.4, 0.69, 0.19, 0.0], "K in each stretch between images, µΩ·cm": [56, -60, -308, -392, -138, -138, -391, -308, -60, 56], "its nearest atoms in r²SCAN, Å": {"at the start": ["2 Ti at 2.56", "2 Ti at 2.58", "2 Ti at 2.62", "1 Ti at 2.69", "1 Ti at 2.74", "1 Ti at 2.79", "1 Si at 3.04"], "at the top": ["2 Ti at 2.41", "2 Ti at 2.53"]}, "the whole defect's resistivity, µΩ·cm per at.%": {"by our script, with Ziman's formula, along the jump": {"at the start": 38.4, "at the middle image": 126.0}}}, "doubts": ["Some of these results are doubtful; see the notes after them."], "series": ["The electrons' wind on the host atoms in conductors for wiring"], "structures, in r²SCAN": {"crystal": {"primitive vectors, Å": [[0.0, 0.0, 5.1154], [7.4436, 0.0, 0.0], [-3.7218, 6.4464, 0.0]], "atoms, Å": ["Ti 0 4.2976 2.5577", "Ti 3.7218 2.1488 0", "Ti 3.7218 2.1488 2.5577", "Ti 0 4.2976 0", "Ti 1.8619 0 3.8366", "Ti 0.9309 1.6124 1.2788", "Ti -2.7909 4.8339 1.2788", "Ti -0.9309 1.6124 3.8366", "Ti 2.7909 4.8339 3.8366", "Ti 5.5818 0 1.2788", "Si 4.5266 0 3.8366", "Si 2.2633 3.9202 1.2788", "Si -1.4585 2.5262 1.2788", "Si -2.2633 3.9202 3.8366", "Si 1.4585 2.5262 3.8366", "Si 2.917 0 1.2788"], "supercell, in primitive vectors": [[0, 1, 2], [0, -2, -1], [3, 0, 0]]}, "the jump's two sites, Å": [[4.5266, 0.0, 3.8365], [2.917, 0.0, 6.3942]], "the atom and its nearest at the start, from its first site": ["Si 0.019 0 -0.018", "Ti 2.002 1.612 -0.005", "Ti 2.002 -1.613 -0.005", "Ti -0.823 -2.07 1.282", "Ti -0.823 2.069 1.282", "Ti -0.81 -2.149 -1.274", "Ti -0.81 2.149 -1.274", "Ti -2.668 -0.001 -0.084", "Ti 1.052 0 -2.557", "Ti 1.095 0 2.558", "Si -1.606 0 -2.585", "Si 1.459 -2.523 -2.558", "Si 1.459 2.523 -2.558", "Si 1.442 -2.519 2.558", "Si 1.442 2.519 2.558", "Si 0.642 -3.906 0.025", "Si 0.642 3.906 0.025", "Si -3.071 -2.506 0.02", "Si -3.071 2.506 0.02"], "the atom and its nearest at the top, from its first site": ["Si -0.805 0 1.279", "Ti -0.805 -2.411 1.279", "Ti -0.805 2.411 1.279", "Ti -2.886 0 -0.168", "Ti 1.276 0 2.726", "Ti -0.761 -1.96 -1.209", "Ti -0.761 1.96 -1.209", "Ti -0.848 1.96 3.766", "Ti -0.848 -1.96 3.766", "Ti 1.939 -1.558 0.038", "Ti 1.939 1.558 0.038", "Ti -3.548 -1.558 2.52", "Ti -3.548 1.558 2.52", "Si -3.073 -2.546 -0.073", "Si -3.073 2.546 -0.073", "Si 1.464 -2.546 2.63", "Si 1.464 2.546 2.631", "Si -1.626 0 -2.618", "Si 0.016 0 5.176", "Ti 1.113 0 -2.664", "Ti -2.723 0 5.221"]}, "notes_on_the_results": {"doubts": ["This crystal has few carriers, and our tests were in good metals, so K may be far off.", "The search found moments, which the wind's runs have, but the path was relaxed without them."]}, "run_times": ["r²SCAN relaxation of the perfect crystal (16 atoms): 30 s on 8 vCPUs (AMD EPYC).", "r²SCAN relaxations and nudged elastic band in the DFT code, in which at least one calculation stopped for want of memory (143 atoms): 12,267 s on 16 vCPUs (Intel Xeon).", "r²SCAN relaxations and nudged elastic band in the DFT code (143 atoms): 664 s on one H100.", "r²SCAN single points along a jump, with their models in local orbitals, in the DFT code (143 atoms): 16,264 s on 32 vCPUs (Intel Xeon).", "PBEsol stresses of the perfect crystal, for its volume, in the DFT code (16 atoms): 74 s on 8 vCPUs (AMD EPYC).", "PBEsol single points along a jump, with their models in local orbitals, in the DFT code (143 atoms): 3,075 s on 32 vCPUs (AMD EPYC).", "RPBE stresses of the perfect crystal, for its volume, in the DFT code (16 atoms): 69 s on 8 vCPUs (AMD EPYC).", "RPBE single points along a jump, with their models in local orbitals, in the DFT code (143 atoms): 3,829 s on 32 vCPUs (AMD EPYC).", "r²SCAN residual resistivity in the DFT code, in which at least one calculation stopped for want of memory: 289 s on 16 vCPUs (AMD EPYC).", "r²SCAN residual resistivity in the DFT code (143 atoms): 74 s on one H100."]}